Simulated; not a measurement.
{"formula": "Fe3O2(BO3)", "space_group": "P2/m", "property": "orbital make-up of the electronic states", "method": {"name": "r²SCAN+U (U = 2.5 eV on Fe), with Löwdin's projections of the states", "program": "our DFT code", "known_error": "In our tests on eleven compounds of Cr to Ni, VASP's U, which acts on other orbitals than our DFT code's, gave the d states 1 to 9 points more of the valence edge, in one made the lowest empty state another band's, and moved the d states' centre up by up to 0.4 eV and the anion's p down by up to 0.6 in the five where those were compared, while another choice of orbitals often changes a share by 10 to 60% of itself."}, "notes": ["Our DFT code projects the states on free atoms' orbitals, made orthogonal by Löwdin's method, and our own script averages over energy, so counts and shares are approximate.", "A shell's centre is the mean energy of the middle 80% of its filled states, over all its element's atoms, and its marks are the means around their 10% and 90% points. Its count includes its share of the bonds, so a formally empty shell has one too.", "What a shell has below the lowest energy that is counted, as in the 2s bands of N, O and F, is left out, so its count can be short.", "Energies are from the valence-band top, and states are counted down to −12 eV. A shell may have gaps between its marks, so its centre is a mean and needn't be a level. Weight in a distant band can pull a mark far out, and the centre too.", "The U lowers the filled states of the shell that it acts on and raises the empty ones, so these figures depend on its size.", "The shares of the highest filled and the lowest empty state are means over any states that are degenerate with them. Those within 0.3 eV can differ, since a flatter band nearby can outweigh that state.", "The rest of the states lies in shells that aren't named, such as most elements' outer s, or in no orbital, as between the atoms. Most metals' empty p shells aren't projected on, so their neighbours' counts and shares take in part of that weight.", "The remaining notes are on the crystal's structure and ground state.", "In our tests on oxides, the gap in r²SCAN with a U missed measured ones by 0.5 eV on average, and was about as often too wide as too narrow.", "r²SCAN+U can choose the wrong magnetic order, or give one to a crystal that really has none."], "caution": "The crystal's structure or ground state is in some doubt; see the notes after the results.", "values": {"filled_shells": {"Fe 3d": {"electrons_per_atom": 6.0, "centre_eV": -4.59, "lower_mark_eV": -8.0, "upper_mark_eV": -0.9}, "B 2p": {"electrons_per_atom": 1.0, "centre_eV": -6.42, "lower_mark_eV": -8.0, "upper_mark_eV": -3.7}, "O 2p": {"electrons_per_atom": 5.1, "centre_eV": -4.66, "lower_mark_eV": -7.8, "upper_mark_eV": -2.0}}, "shares_within_0.3_eV_of_the_valence_band_top_percent": {"Fe 3d": 90, "O 2p": 8, "the rest": 1}, "shares_within_0.3_eV_of_the_conduction_band_bottom_percent": {"Fe 3d": 89, "O 2p": 9, "the rest": 2}, "shares_of_the_highest_filled_state_percent": {"Fe 3d": 87, "O 2p": 12, "the rest": 1}, "shares_of_the_lowest_empty_state_percent": {"Fe 3d": 88, "O 2p": 9, "the rest": 3}}, "structure": {"cell": {"a": 5.499, "b": 3.083, "c": 10.66, "beta": 93.3}, "sites": [["Fe", "1a", 0, 0, 0], ["Fe", "1c", 0, 0, 0.5], ["Fe", "1d", 0.5, 0, 0], ["Fe", "1h", 0.5, 0.5, 0.5], ["Fe", "2n", 0.2214, 0.5, 0.772], ["B", "2m", 0.2829, 0, 0.2573], ["O", "2m", 0.0591, 0, 0.1923], ["O", "2m", 0.2944, 0, 0.3872], ["O", "2m", 0.505, 0, 0.8048], ["O", "2n", 0.1807, 0.5, 0.5883], ["O", "2n", 0.2368, 0.5, 0.9687]], "relaxed_in": "r²SCAN+U (U = 2.5 eV on Fe)", "starting_structure": "a calculated one from the Materials Project"}, "ground_state": {"method": "r²SCAN+U", "program": "our DFT code", "energy_above_hull_meV_per_atom": 0, "magnetic_order": "antiferromagnetic", "kind_of_order_is_decided_in_this_method": false}, "notes_on_the_results": {"notes": ["The remaining notes are on the crystal's structure and ground state.", "The lowest calculated mixture of competing phases rests on the fitted energy of Fe, with which that metal's compounds are usually off by 0.1 eV for each of its atoms, and seldom by over 0.3. Alloys and other metal-rich compounds of Fe are left out in r²SCAN+U, and one of them might lower the mixture.", "The magnetic order is undecided, since the lowest states are too close to rank with confidence.", "In its magnetic order, a distortion shifts atoms by up to 0.03 Å, which is averaged out in the structure that is given.", "The electrons with a U may settle in several states, and this is the lowest that a search found in this cell."]}, "run_times": {"this_property": ["Our DFT code, r²SCAN+U single point with density of states (36 atoms, 90 k-points, 540-point k-mesh for the density of states, spin-polarised): 14 min on 16 vCPUs (AMD EPYC)."]}}